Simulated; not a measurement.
{"subject": "Diffusion of one N adatom on Mo(211)", "series": ["Adatoms on Mo(211), in which the adatom changes", "N adatoms on metals' bcc (211) faces, in which the substrate's metal changes"], "substrate": "The cell has Mo₈₄ and one adatom, in 10.89 × 13.34 Å at 90°, and is 23.2 Å high. It was cut from the bcc crystal (a = 3.143 Å in r²SCAN+rVV10), with close-packed rows along x, and its lowest 36 atoms are held. The clean slab was relaxed in each semilocal method, also from one random shake, which found nothing lower by over 0.02 eV. No other reconstruction was tried, whatever the real face does.", "method": {"r²SCAN+rVV10": "Plane-wave PAW in the DFT code, with a cutoff of 510 eV (the middle of a smooth one), 3 × 3 k-points centred on Γ, Gaussian smearing of 0.15 eV extrapolated to zero, and a dipole correction. Sites and saddles were run without spin, unless a test of each found a lower magnetic state. Each site and saddle is converged to 0.03 eV/Å on DFT's own forces, and each saddle's DFT curvature along its path is negative or nearly zero, unless a doubt says otherwise. Forces had an SCF tolerance of 1e-6 eV an atom, which is looser than the default. Each energy had the default, and the program's search for lower electronic states. In a magnetic slab that search keeps the order of the slab's moments.", "PBEsol": "Converged in the same way at its own lattice constant (-0.4%), with a cutoff of 510 eV. Its points began at r²SCAN+rVV10's, and it had no search of its own for other sites or paths.", "RPBE": "Converged in the same way at its own lattice constant (+1.0%), with a cutoff of 510 eV. Its points began at r²SCAN+rVV10's, and it had no search of its own for other sites or paths.", "search": "The learned potential PET-MAD-S v1.6.0 and then PET-OMat-S v1.0.0, corrected to this case's 22 r²SCAN+rVV10 points, proposed the structures. From 9 unlike places it found 3 sites and traced 10 paths between sites. Exchange with the surface's atoms isn't covered. Every energy here is DFT's, but which sites a saddle joins, and the stability of each point in other directions, rest on that corrected potential.", "left_out": "The energies have no zero-point or thermal part, and no spin–orbit coupling. The cell is neutral, and the surface has no defects but those named."}, "known_errors": ["Against 87 measured barriers on flat faces, mostly of metals, r²SCAN+rVV10's median error is 26% (0.08 eV), more often too high than too low, which misses our mark of 20%. Between cases that share an adatom or a substrate and differ by over 0.1 eV, it has the right order in 169 of 186 pairs, with a mean error of 47% of the mean difference. The measurements have errors too, and those of different laboratories sometimes differ severalfold. On the 67 that all three have, the median errors are 25% in r²SCAN+rVV10, 26% in PBEsol and 19% in RPBE.", "Against 26 measured adsorption energies of metal atoms, nearly all on metals, r²SCAN+rVV10's median error is 26% (0.53 eV; always guessing the measured median gives 15%), and it binds too strongly in 21. That misses our mark of 10%.", "A harder search from other starts, begun on another potential, was made for 24 random cases of this sort. It changed none of 31 barriers by over 0.03 eV, and 2 more had a value in only one of the searches. Rearranged structures are only met by chance, and it met one over 0.1 eV below the usual search's lowest in 1 of those cases. In one its lowest site was 1.6 eV (20%) higher.", "In 15 random cases on flat metals, two more layers with a finer k-mesh and more vacuum changed barriers by a mean of 0.01 eV (2% of their mean size) and at most 0.03 eV, and adsorption energies by a mean of 0.04 eV (1% or less of their mean size) and at most 0.14 eV. In 1 case the larger cell gave no barrier. In one more the two cells' lowest sites were unlike structures, 2.8 eV apart.", "In 11 random cases on flat metals, a wider cell changed barriers by a mean of 0.01 eV (3% of their mean size) and at most 0.07 eV, and adsorption energies by a mean of 0.04 eV (1% of their mean size) and at most 0.11 eV. In one more the two cells' lowest sites were unlike structures, 1.1 eV apart."], "meanings": "An adsorption energy is from the clean slab and the free atom, and is negative where the atom binds. A barrier for hopping is the highest saddle on the lowest route that was found from the adatom's lowest site to a copy of it, less that site's energy. A structure counts as rearranged, and not as a site, if an atom of the slab has left its place, or if the adatom lies over 2 Å below where it would touch the slab from above (by covalent radii).", "doubts": ["Some of these results are doubtful; see the notes after them."], "energies_eV": {"barrier for hopping, in the easiest direction": {"r²SCAN+rVV10": 0.655, "PBEsol": 0.659, "RPBE": 0.677}, "barrier for hopping, in any other direction": {"r²SCAN+rVV10": 1.11, "PBEsol": 1.106, "RPBE": 1.034}, "adsorption energy": {"r²SCAN+rVV10": -6.43, "PBEsol": -7.084, "RPBE": -6.222}}, "agreement_between_methods": ["The barrier for hopping spans 0.022 eV among these 3 methods, or 3% of their mean size.", "The adsorption energy spans 0.862 eV among these 3 methods, or 13% of their mean size.", "They agree on the sign of each energy that more than one of them gives."], "rates_per_second": {"about": "At 25, 100, 250 and 400 °C, for crossing one copy of that saddle from the site that its barrier counts from, by transition-state theory with no tunnelling or recrossing. Every method takes r²SCAN+rVV10's prefactors, which treat the adatom alone, on a held slab, as a quantum harmonic oscillator. The prefactors haven't been checked against measurements, and an error of 0.1 eV in a barrier changes a rate 49-fold at 25 °C and 5.6-fold at 400 °C.", "hopping, in the easiest direction": {"prefactor": "1.2e13, 1.1e13, 1.1e13, 1.1e13 (from vibrations of 9.7, 14.4 and 16.8 THz at the site, and 14.3 and 15.7 THz across the saddle)", "r²SCAN+rVV10": "1.0e2, 1.6e4, 5.4e6, 1.3e8", "PBEsol": "8.7e1, 1.4e4, 4.9e6, 1.3e8", "RPBE": "4.3e1, 8.2e3, 3.3e6, 9.2e7", "fastest_over_slowest": "2.4, 2, 1.6, 1.5"}, "hopping, in any other direction": {"prefactor": "1.0e13, 9.8e12, 9.6e12, 9.5e12 (from vibrations of 9.7, 14.4 and 16.8 THz at the site, and 14.4 and 17.5 THz across the saddle)", "r²SCAN+rVV10": "1.7e-6, 1.0e-2, 1.9e2, 4.6e4", "PBEsol": "2.0e-6, 1.1e-2, 2.1e2, 5.0e4", "RPBE": "3.4e-5, 1.1e-1, 1.0e3, 1.7e5", "fastest_over_slowest": "19, 11, 5.4, 3.7"}}, "routes_in_r²SCAN+rVV10": {"barrier for hopping, in the easiest direction": "The route runs across the close-packed rows. On the corrected potential the route has 3 moves, of 1.2, 1.2 and 2.3 Å, and advances by (0.0, -4.5) Å.", "barrier for hopping, in any other direction": "The route runs along the close-packed rows. On the corrected potential the route has 2 moves, of 2.0 and 1.7 Å, and advances by (2.7, 0.0) Å."}, "sites_and_saddles_in_r²SCAN+rVV10": {"lowest site": {"nearest_neighbours_A": "1 Mo at 1.94, 1 Mo at 1.95, 1 Mo at 2.06", "height_over_the_clean_slab's_outermost_atom_A": 0.74, "most_displaced_atom_of_the_slab": "Mo, by 0.22 Å", "adatom's_Bader_charge_e": -1.28, "adatom's_Hirshfeld_moment_muB": 0.0, "cell's_moment_muB": 0.24, "change_in_the_work_function_eV": 0.05, "atoms_around_the_adatom_A": "N 0.00 0.00 0.00; Mo -1.54 -0.95 -0.71; Mo 1.42 -1.15 -0.68; Mo 0.28 1.15 -1.69; Mo -0.67 -1.05 -3.10; Mo -2.50 1.20 -1.86; Mo 1.20 3.42 -0.74; Mo 3.01 1.16 -1.83; Mo 0.28 -3.27 -1.83; Mo -1.53 3.43 -0.74; Mo 2.09 -1.05 -3.12"}, "saddle of the hop in the easiest direction": {"energy_over_the_lowest_site_eV": 0.655, "nearest_neighbours_A": "1 Mo at 1.92, 1 Mo at 1.98", "height_over_the_clean_slab's_outermost_atom_A": 0.52, "most_displaced_atom_of_the_slab": "Mo, by 0.09 Å", "adatom's_Bader_charge_e": -1.28, "adatom's_Hirshfeld_moment_muB": 0.0, "cell's_moment_muB": 0.33, "change_in_the_work_function_eV": 0.01, "adatom's_rough_share_of_the_motion_along_the_path": 0.91, "atoms_around_the_adatom_A": "N 0.00 0.00 0.00; Mo -0.85 -1.66 -0.49; Mo 1.01 0.60 -1.59; Mo -1.76 0.58 -1.56; Mo 1.96 -1.62 -0.50; Mo -0.82 2.83 -0.52; Mo 0.01 -1.65 -2.90; Mo 1.97 2.87 -0.53; Mo -3.53 -1.69 -0.52; Mo 0.01 2.80 -2.88; Mo 3.70 0.59 -1.62"}, "saddle of the hop in another direction": {"energy_over_the_lowest_site_eV": 1.11, "nearest_neighbours_A": "1 Mo at 1.86, 1 Mo at 1.95", "height_over_the_clean_slab's_outermost_atom_A": 0.64, "most_displaced_atom_of_the_slab": "Mo, by 0.22 Å", "adatom's_Bader_charge_e": -1.2, "adatom's_Hirshfeld_moment_muB": 0.01, "cell's_moment_muB": 0.84, "change_in_the_work_function_eV": 0.04, "adatom's_rough_share_of_the_motion_along_the_path": 0.86, "atoms_around_the_adatom_A": "N 0.00 0.00 0.00; Mo 0.48 -1.72 -0.50; Mo -0.68 0.65 -1.71; Mo 2.13 0.58 -1.72; Mo 0.31 2.82 -0.63; Mo -2.42 -1.65 -0.65; Mo 1.16 -1.63 -3.00; Mo 3.13 -1.70 -0.64; Mo -1.55 -1.64 -2.97; Mo -2.45 2.87 -0.65; Mo -3.36 0.60 -1.74"}, "other site 1": {"energy_over_the_lowest_site_eV": 0.317, "nearest_neighbours_A": "1 Mo at 1.86, 1 Mo at 1.88", "height_over_the_clean_slab's_outermost_atom_A": 1.32, "most_displaced_atom_of_the_slab": "Mo, by 0.14 Å", "adatom's_Bader_charge_e": -1.16, "adatom's_Hirshfeld_moment_muB": 0.0, "cell's_moment_muB": 0.12, "change_in_the_work_function_eV": 0.21, "atoms_around_the_adatom_A": "N 0.00 0.00 0.00; Mo -1.43 0.00 -1.20; Mo 1.41 0.00 -1.25; Mo 0.42 2.22 -2.43; Mo 0.42 -2.22 -2.43; Mo -0.52 0.00 -3.66; Mo -2.33 2.23 -2.41; Mo -2.33 -2.23 -2.41"}}, "clean_surface": {"work_function_eV": {"r²SCAN+rVV10": 4.17, "PBEsol": 4.17, "RPBE": 3.91}, "top_layer's_d_band_centre_from_the_Fermi_level_eV": {"r²SCAN+rVV10": {"Mo": -0.21}}, "largest_Hirshfeld_moment_of_an_atom_muB": {"r²SCAN+rVV10": 0.22, "PBEsol": 0.0, "RPBE": 0.0}}, "free_atom": {"moment_muB": {"r²SCAN+rVV10": 3.0, "PBEsol": 3.0, "RPBE": 3.0}}, "notes_on_the_results": {"doubts": ["For the saddle of the hop in another direction, the program warned in r²SCAN+rVV10 that it couldn't confirm the electronic state as the lowest.", "The clean slab is magnetic in r²SCAN+rVV10 (up to 0.22 μB on an atom), but not in PBEsol and RPBE. That magnetism may be an error of the functional, which its values then carry."]}, "run_times": ["r²SCAN+rVV10 relaxation of a bulk metal in the DFT code (1 atoms): 9 s on 8 vCPUs (AMD EPYC).", "r²SCAN+rVV10 relaxation of a clean slab (84 atoms): 2,131 s on 16 vCPUs (AMD EPYC).", "search for sites and paths on the learned potential PET-MAD-S v1.6.0 (85 atoms): 363 s on 8 vCPUs (AMD EPYC).", "r²SCAN+rVV10 single points that steer the search in the DFT code, 3 runs (85 atoms): 11 to 22 s each on one H100.", "search for sites and paths on the learned potential PET-OMat-S v1.0.0, corrected to the DFT points so far, 4 runs (85 atoms): 106 to 256 s each on 8 vCPUs (AMD EPYC, Intel Xeon).", "r²SCAN+rVV10 points that settle a minimum, and its search for lower states, in the DFT code, 2 runs (85 atoms): 139 to 158 s each on one H100.", "r²SCAN+rVV10 points that settle a saddle, and its search for lower states, in the DFT code, 2 runs (85 atoms): 161 to 364 s each on one H100.", "r²SCAN+rVV10 single point of a clean slab, with the search for lower states, in the DFT code (84 atoms): 144 s on one H100.", "r²SCAN+rVV10 states of a free atom in the DFT code (1 atoms): 41 s on 8 vCPUs (AMD EPYC).", "r²SCAN+rVV10 single points for the adatom's vibrations in the DFT code, 3 runs (85 atoms): 70 to 101 s each on one H100.", "PBEsol relaxation of a bulk metal in the DFT code (1 atoms): 7 s on 8 vCPUs (AMD EPYC).", "PBEsol relaxation of a clean slab, 2 runs (84 atoms): 53 to 301 s each on 16 vCPUs (AMD EPYC).", "PBEsol single point of a clean slab, with the search for lower states, in the DFT code (84 atoms): 26 s on one H100.", "PBEsol states of a free atom in the DFT code (1 atoms): 15 s on 8 vCPUs (AMD EPYC).", "PBEsol points that settle a minimum, and its search for lower states, in the DFT code (85 atoms): 32 s on one H100.", "PBEsol points that settle a saddle, and its search for lower states, in the DFT code, 2 runs (85 atoms): 42 to 45 s each on one H100.", "RPBE relaxation of a bulk metal in the DFT code (1 atoms): 7 s on 8 vCPUs (AMD EPYC).", "RPBE relaxation of a clean slab, 2 runs (84 atoms): 43 to 375 s each on 16 vCPUs (AMD EPYC).", "RPBE single point of a clean slab, with the search for lower states, in the DFT code (84 atoms): 28 s on one H100.", "RPBE states of a free atom in the DFT code (1 atoms): 16 s on 8 vCPUs (AMD EPYC).", "RPBE points that settle a minimum, and its search for lower states, in the DFT code (85 atoms): 35 s on one H100.", "RPBE points that settle a saddle, and its search for lower states, in the DFT code, 2 runs (85 atoms): 39 to 55 s each on one H100."]}